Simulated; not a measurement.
{"formula": "Ti2TaPd", "space_group": "P4/mmm", "property": "optical response and colour of a metal", "method": {"name": "r²SCAN", "program": "dft", "known_error": "In our tests on 21 metals, its reflectance near 633 nm missed the measured one by 4 percentage points in the median, but by 19 to 28 in copper, TiN and AuAl₂, and in an earlier test by 38 in VN."}, "notes": ["The spectrum is that of independent particles, without local fields or spin–orbit coupling. The free electrons' damping isn't calculated, but taken as 0.1 eV. The transitions between bands are smeared by 0.1 eV, and their lifetimes, which would smooth peaks and dips, are left out.", "A reflectance is a flat surface's at normal incidence, and the colour is that of its mirror reflection in daylight. They and ε are means over polarisations. The film is free-standing and has that mean ε, and the sunlight is AM1.5G. The sphere is far smaller than the wavelength, and a value for a range is a mean over photon energy. The dip is the lowest clear local minimum from 390 to 750 nm, and its place is only rough.", "The lowest plasmon is taken as the first energy at which ε₁ rises through zero with an ε₂ under 2, or under 5 if that zero is sharp. The strongest peak of energy loss can lie far higher. Over 8 eV ε₁ often grazes zero, so the plasmon can be many eV wide, and another zero could have counted. Its energy hasn't been tested against measurement."], "values": {"unscreened_plasma_energy_of_free_electrons_eV": 5.25, "least_unscreened_plasma_energy_over_polarisations_eV": 3.69, "polarisation_of_plasmon_and_onset": "across c", "lowest_plasmon_eV": 13.35, "interband_onset_eV": null, "reflectance_percent": {"450 nm": 48, "550 nm": 57, "633 nm": 63, "650 nm": 64}, "permittivity_at_633_nm": {"ε1": -7.9, "ε2": 21}, "dip_in_reflectance": {"wavelength_nm": 410, "reflectance_percent": 45}, "interband_ε2": {"0.5 eV": 59, "0.75 eV": 59, "1 eV": 42, "1.25 eV": 36, "1.5 eV": 31, "2 eV": 20, "3 eV": 14, "5 eV": 10}, "plasmonic_quality_−ε1/ε2_at_633_nm": 0.37, "colour_CIELAB": {"L*": 81, "a*": 1, "b*": 9, "C*": 9}, "sunlight_absorbed_by_an_opaque_piece_percent": 36, "daylight_through_a_10_nm_film_percent": 25, "width_of_hyperbolic_range_eV": 0.0, "absorption_of_a_small_sphere_in_water_um2_per_um3": {"400 to 700 nm": 16, "700 to 1350 nm": 4.0}, "mean_interband_ε2_from_800_to_2500_nm": 45}, "structure": {"cell": {"a": 3.164, "c": 6.554}, "sites": [["Ti", "2g", 0, 0, 0.2541], ["Ta", "1c", 0.5, 0.5, 0], ["Pd", "1d", 0.5, 0.5, 0.5]], "relaxed_in": "r²SCAN", "starting_structure": "a calculated one from the Alexandria database"}, "ground_state": {"method": "r²SCAN", "program": "dft", "energy_above_hull_meV_per_atom": 25, "magnetic_order": "none"}, "notes_on_the_results": {"notes": ["The free electrons' plasma energy is 5.25 eV (5.9 across c and 3.7 along c). The plasmon is given for light polarised across c, where the crystal conducts best. That polarisation's ε₁ first rises through zero at 2.87 eV, but with an ε₂ of 12 that is too damped to count as a plasmon. The lowest zero that is sharp, or has little loss, is the plasmon at 13.35 eV.", "Up to 8 eV, the mean ε₂ of the transitions between bands has a local peak of 17 at 3.6 eV. For light polarised across c, the ε₂ of the transitions between bands is already over 1 at 0.3 eV, the lowest energy that is looked at, so no onset is given. A clear window, in which it stays under 1 just above the plasmon, is looked for only where the plasmon lies under 5 eV.", "At 633 nm, by axis, ε is −12 + 20i across c and −0.58 + 23i along c. Depending on the polarisation, it reflects 67% across c and 57% along c, a contrast of 10 points.", "The absorption of a small sphere of it in water has no strong, clear peak between 0.5 and 5 eV, but rises to 52 μm² per μm³ by 5 eV. The sphere's plasmon needs ε₁ near −3.5 and a small ε₂.", "From 2.17 eV to 2.86 eV, ε₁ is negative for one polarisation and positive for another, and that is the widest of several such stretches. But to count as hyperbolic it has to be larger in size than ε₂ in both, and no such range is 0.05 eV wide. Within that stretch it comes nearest at 2.56 eV, where ε is −3.9 + 13i across c and 2.2 + 18i along c."]}, "run_times": {"this_property": ["r²SCAN single point with independent-particle optics (4 atoms, 968 k-points, 484-point k-mesh for the optics, 71 bands, k·p interpolation between the k-points): 36 s on 4 vCPUs (AMD EPYC)."]}}